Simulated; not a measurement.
{"formula": "V3SiC2", "space_group": "P6_3/mmc", "property": "orbital make-up of the electronic states", "method": {"name": "r²SCAN, with Löwdin's projections of the states", "program": "our DFT code", "known_error": "In our tests on 61 crystals, our DFT code and VASP agreed within 0.05 eV on a centre and 1 point on a share nine times in ten, but another choice of orbitals often changes a share by 10 to 60% of itself, and typically moves a centre by 0.1 eV, or by 0.3 for an early metal's d and 0.7 for a metal's p."}, "notes": ["Our DFT code projects the states on free atoms' orbitals, made orthogonal by Löwdin's method, and our own script averages over energy, so counts and shares are approximate.", "A shell's centre is the mean energy of the middle 80% of its filled states, over all its element's atoms, and its marks are the means around their 10% and 90% points. Its count includes its share of the bonds, so a formally empty shell has one too.", "Energies are from the Fermi level, and states are counted down to −17 eV. A shell may have gaps between its marks, so its centre is a mean and needn't be a level. Weight in a distant band can pull a mark far out, and the centre too.", "Densities of states are of both spins, and are converged to about 5%, except beside narrow peaks and in dips. Those at the Fermi level are averaged over about 0.1 eV, so beside a steep edge they take in its tail.", "The rest of the states lies in shells that aren't named, such as most elements' outer s, or in no orbital, as between the atoms. Most metals' empty p shells aren't projected on, so their neighbours' counts and shares take in part of that weight."], "values": {"filled_shells": {"V 3d": {"electrons_per_atom": 3.9, "centre_eV": -3.34, "lower_mark_eV": -7.7, "upper_mark_eV": -0.5}, "Si 3p": {"electrons_per_atom": 2.8, "centre_eV": -4.34, "lower_mark_eV": null, "upper_mark_eV": -2.0}, "C 2p": {"electrons_per_atom": 3.3, "centre_eV": -4.86, "lower_mark_eV": -6.6, "upper_mark_eV": -3.2}}, "states_at_the_fermi_level_per_eV_per_atom": 0.64, "mean_states_per_eV_per_atom_in_ranges_from_the_fermi_level": {"−1.5 to 0 eV": 0.38, "−0.3 to 0 eV": 0.6, "0 to 0.3 eV": 0.75, "0 to 1.5 eV": 1.02}, "shares_at_the_fermi_level_percent": {"V 3d": 83, "C 2p": 7, "Si 3p": 6, "the rest": 4}, "states_at_the_fermi_level_per_eV_per_atom_of_its_element": {"V 3d": 1.07, "Si 3p": 0.24, "C 2p": 0.13}}, "structure": {"cell": {"a": 2.921, "c": 16.95}, "sites": [["V", "2a", 0, 0, 0], ["V", "4f", "1/3", "2/3", 0.1365], ["Si", "2b", 0, 0, 0.25], ["C", "4f", "1/3", "2/3", 0.5723]], "relaxed_in": "r²SCAN", "starting_structure": "a calculated one from the Alexandria database"}, "ground_state": {"method": "r²SCAN", "program": "our DFT code", "energy_above_hull_meV_per_atom": 63, "magnetic_order": "none"}, "notes_on_the_results": {"notes": ["Part of Si 3p lies far down, among the s bands, which pull its lower mark down to −8.9 eV, so that isn't given as a value.", "Within 1.5 eV of the Fermi level the density of states, per eV and atom and averaged over about 0.1 eV, is highest (1.44) at +1.25 eV. Within 1.5 eV of the Fermi level it is lowest (0.24) at −0.55 eV."]}, "run_times": {"this_property": ["Our DFT code, r²SCAN single point with density of states (12 atoms, 588 k-points, 2,704-point k-mesh for the density of states): 10 s on 16 vCPUs (AMD EPYC)."]}}